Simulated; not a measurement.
{"formula": "CaAu4Sb", "space_group": "F-43m", "property": "optical response and colour of a metal", "method": {"name": "r²SCAN", "program": "dft", "known_error": "In our tests on 21 metals, its reflectance near 633 nm missed the measured one by 4 percentage points in the median, but by 19 to 28 in copper, TiN and AuAl₂, and in an earlier test by 38 in VN."}, "notes": ["The spectrum is that of independent particles, without local fields or spin–orbit coupling. The free electrons' damping isn't calculated, but taken as 0.1 eV. The transitions between bands are smeared by 0.1 eV, and their lifetimes, which would smooth peaks and dips, are left out.", "A reflectance is a flat surface's at normal incidence, and the colour is that of its mirror reflection in daylight. They and ε are means over polarisations. The film is free-standing and has that mean ε, and the sunlight is AM1.5G. The sphere is far smaller than the wavelength, and a value for a range is a mean over photon energy. The dip is the lowest clear local minimum from 390 to 750 nm, and its place is only rough.", "r²SCAN puts the filled d bands of Au too high, so any transitions from them begin too low, in a true metal by some tenths of an eV.", "The lowest plasmon is taken as the first energy at which ε₁ rises through zero with an ε₂ under 2, or under 5 if that zero is sharp. The strongest peak of energy loss can lie far higher. Over 8 eV ε₁ often grazes zero, so the plasmon can be many eV wide, and another zero could have counted. Its energy hasn't been tested against measurement."], "values": {"unscreened_plasma_energy_of_free_electrons_eV": 3.62, "lowest_plasmon_eV": 11.06, "interband_onset_eV": 0.49, "reflectance_percent": {"450 nm": 55, "550 nm": 51, "633 nm": 52, "650 nm": 52}, "permittivity_at_633_nm": {"ε1": 4.2, "ε2": 21}, "dip_in_reflectance": {"wavelength_nm": 540, "reflectance_percent": 50}, "interband_ε2": {"0.5 eV": 1.4, "0.75 eV": 34, "1 eV": 23, "1.25 eV": 24, "1.5 eV": 30, "2 eV": 22, "3 eV": 19, "5 eV": 7.0}, "colour_CIELAB": {"L*": 78, "a*": 2, "b*": -3, "C*": 3}, "sunlight_absorbed_by_an_opaque_piece_percent": 45, "daylight_through_a_10_nm_film_percent": 21, "absorption_of_a_small_sphere_in_water_um2_per_um3": {"400 to 700 nm": 12, "700 to 1350 nm": 3.7}, "mean_interband_ε2_from_800_to_2500_nm": 24}, "structure": {"cell": {"a": 7.943}, "sites": [["Ca", "4a", 0, 0, 0], ["Au", "16e", 0.6253, 0.6253, 0.6253], ["Sb", "4c", 0.25, 0.25, 0.25]], "relaxed_in": "r²SCAN", "starting_structure": "a calculated one from the Alexandria database"}, "ground_state": {"method": "r²SCAN", "program": "dft", "energy_above_hull_meV_per_atom": 64, "magnetic_order": "none"}, "notes_on_the_results": {"notes": ["The mean ε₁ first rises through zero at 0.52 eV, but with an ε₂ of 11 that is too damped to count as a plasmon. The lowest zero that is sharp, or has little loss, is the plasmon at 11.06 eV.", "Up to 8 eV, the mean ε₂ of the transitions between bands has local peaks of 33 at 0.8 eV, 37 at 1.6 eV, 15 at 3.8 eV and 6.1 at 6.0 eV. It first reaches 1 at 0.49 eV. A clear window, in which it stays under 1 just above the plasmon, is looked for only where the plasmon lies under 5 eV.", "Between 0.5 and 5 eV, a small sphere of it in water absorbs with its most prominent peak at 3.48 eV, where its cross-section for each volume is 35 μm² per μm³ and ε is −2.0 + 11i. By 5 eV that cross-section has risen further, to 76. The sphere's plasmon needs ε₁ near −3.5 and a small ε₂."]}, "run_times": {"this_property": ["r²SCAN single point with independent-particle optics (6 atoms, 8×8×8 k-mesh, 93 bands, k·p interpolation between the k-points): 31 s on 4 vCPUs (AMD EPYC)."]}}